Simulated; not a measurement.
{"formula": "MgV2O6", "space_group": "C2/m", "property": "relaxed structure and ground state", "method": {"name": "MS2", "program": "VASP 6.6.1", "in_general": "The crystal is relaxed with density functional theory in VASP, a plane-wave PAW code, using MS2, a meta-GGA functional, with spin. DFT starts from a learned potential's guess (PET-MAD or PET-OMat) where that lies near the starting structure, and from the starting structure too where the guess goes far. A few collinear magnetic orders are tried wherever a moment survives, and the relaxation keeps the starting symmetry unless such an order lowers it. All this is at 0 K, for perfectly ordered crystals, without zero-point energy, spin–orbit coupling, a Hubbard U or long-range dispersion forces. VASP gives the energies, forces and stresses, and our own optimiser moves the atoms and the cell, with the stress corrected for the finite cutoff. In our tests, runs on one structure settled in states up to 0.17 eV per atom apart, and volumes were up to 8% too small."}, "caution": "Some of these results are doubtful; see the notes after them.", "values": {"volume_Å3_per_atom": 11.15, "density_g_per_cm3": 3.68, "formation_energy_eV_per_atom": -2.516, "band_gap_eV": 2.9, "least_direct_gap_eV": 2.91, "magnetic_order": "none"}, "structure": {"cell": {"a": 9.297, "b": 3.454, "c": 6.746, "beta": 112.07}, "sites": [["Mg", "2a", 0, 0, 0], ["V", "4i", 0.1936, 0, 0.6569], ["O", "4i", 0.0388, 0, 0.7237], ["O", "4i", 0.3085, 0, 0.4374], ["O", "4i", 0.3485, 0, 0.8861]], "relaxed_in": "MS2", "starting_structure": "a measured one from the Crystallography Open Database", "before_relaxation": {"space_group": "C2/m", "cell": {"a": 9.279, "b": 3.502, "c": 6.731, "beta": 111.77}, "sites": [["Mg", "2a", 0, 0, 0], ["V", "4i", 0.1949, 0, 0.6564], ["O", "4i", 0.0393, 0, 0.7236], ["O", "4i", 0.307, 0, 0.4348], ["O", "4i", 0.3483, 0, 0.8867]]}}, "measured": ["Measured at an unlisted temperature: a = 9.279 Å, b = 3.502 Å, c = 6.731 Å and β = 111.77° (Ng and Calvo, Canadian Journal of Chemistry 50, 3619, 1972; COD 1522587). The relaxed volume is 1.2% smaller. In the measured cell, the relaxed fractional coordinates put every atom within 0.02 Å of its measured place."], "notes_on_the_results": {"notes": ["Relaxed MgV₂O₆: space group C2/m, 9 atoms in the primitive cell, 11.15 Å³ per atom, 3.68 g/cm³", "Neighbours: Mg has 6 O (2 at 2.03 and 4 at 2.18 Å) [MgO₆ octahedron, angles 75 to 105°]. V has 5 O (4 at 1.66 to 1.84 and 1 at 2.13 Å) [distorted VO₅ square pyramid; 1 more O at 2.66 Å]. O1 has 1 V at 1.66 Å and 1 Mg at 2.03 Å. O2 has 3 V (2 at 1.84 and 1 at 2.13 Å, the nearest two 140° apart). O3 has 1 V at 1.67 Å and 2 Mg at 2.18 Å. The shortest V–V distance is 3.20 Å, Mg–V 3.39 Å and Mg–Mg 3.45 Å.", "DFT ends in this structure from the starting structure. From a learned potential's guess it ends in another form, which isn't clearly lower.", "Formation energy: −2.516 eV per atom, from hcp Mg (space group P6_3/mmc), bcc V (space group Im-3m) and O₂ molecules.", "Magnetism: no moments survive from a start with parallel spins.", "Band gap (MS2): 2.90 eV, indirect, from a point near k = (0.48, 0.38, 0.37) to a point near k = (0.62, 0.39, −0.63). At their nearest, the two edges' k-points lie 0.10 Å⁻¹ apart. The least direct gap is 2.91 eV, at a point near k = (0.52, 0.39, −0.6). Here k is in the reciprocal axes of the conventional cell."]}, "run_times": {"this_calculation": ["VASP, MS2 single point, 4 runs (9 atoms): from 3.8 min (50 k-points, spin-polarised, light settings) to 6.2 min (200 k-points) on 4 vCPUs, summing to 20 min.", "The learned potential PET-OMat, finite-difference Hessian to precondition DFT's relaxation, 3 runs (9 atoms): 10 s each on 4 vCPUs (AMD EPYC), summing to 30 s.", "VASP, MS2 relaxation, 3 runs (9 atoms): from 3.0 min (30 k-points, 4 steps) to 6.1 min (50 k-points, 5 steps) on 16 vCPUs, summing to 14 min.", "VASP, MS2 single point with band energies (9 atoms, 108 k-points, bands at 369 k-points): 9.2 min on 16 vCPUs (AMD EPYC).", "Together these used 7.6 vCPU-hours."]}}